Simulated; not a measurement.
{"material": "amorphous SiO₂/largely crystalline HfO₂ with an oxide layer of 75% La and 25% Ga", "family": "dipole layers between amorphous silica and largely crystalline hafnia", "design": {"dopant": "La", "codopant": "Ga", "share": 25}, "added_cations_1e14_per_cm2": {"Ga": 1.81, "La": 5.44}, "method": "Learned potentials made this structure. NEP89 quenched the two films, and PET-MAD relaxed them, and then, with every mass set to 25 u, melted the middle of the stack at 5000 K, held it at 3200 K for 4.5 ps, cooled it to 1400 K in 9 ps and then to 100 K, and relaxed it. r²SCAN at 500 eV (PAW, Γ point, dipole correction) then relaxed it for up to 12 steps, towards 0.12 eV/Å. Atoms tagged 0 stayed where the potentials put them, and those tagged 2 moved as one body. The undoped stacks' and crystalline oxides' values were calculated beforehand in the DFT code, with the same PAW files. A threshold shift is the vacuum step of a blank, which is the same stack with a layer of HfO₂, less this stack's.", "check_against_measurements": "This method missed its check: for six elements, differences between mean shifts were 0.32 V off, where 0.25 was allowed and predicting no change gives 0.44. That supports a large change's direction, and not its size. The other quantities are unchecked. No measured shift was compared for Ga.", "limits": "There is no silicon channel, gate metal or fixed charge, and the layer was put at the interface by hand. The potentials have no explicit long-range electrostatics. PET-MAD's energies favour large dipoles more than r²SCAN's do, so it probably exaggerates differences between layers. The slab's free faces can set its gap. The melt's height is fixed by an assumed volume for each oxide, which the added thickness mostly repeats.", "note": "This is one small glass. Its step scatters from glass to glass by 0.6 to 1.2 V, depending on the layer, so only the mean of many is a prediction. A state's shares are as the DFT code divides it among the atoms, and another division would give other shares.", "zero_of_the_shifts": "The blank only adds HfO₂ to HfO₂, which should shift nothing, yet its vacuum step lies 0.26 ± 0.05 V from that of the stack with no layer, for an unknown cause. So the zero of these shifts is unsure by about that much, and those from the blank were mostly more negative than the measured ones.", "threshold_shift_of_all_cells_V": {"mean": -0.557, "standard_error": 0.062, "cells": 128, "mean_from_the_stack_with_no_layer": -0.292}, "r2SCAN": {"vacuum_step_hafnia_less_silica_eV": -0.661, "slab_gap_eV": 3.828, "highest_filled_state_shares": {"O": 0.95, "Si": 0.0, "Hf": 0.05, "La": 0.0, "Ga": 0.0}, "lowest_empty_state_shares": {"O": 0.56, "Si": 0.06, "Hf": 0.06, "La": 0.1, "Ga": 0.22}, "threshold_shift_V": -0.393, "largest_force_left_eV_per_angstrom": 0.055, "dopants": {"Ga": {"effective_coordination_number": 3.89, "oxygen_bond_angstrom": 1.871, "share_of_its_oxygens_on_Si": 0.38, "share_of_its_oxygens_on_Hf": 0.62}, "La": {"effective_coordination_number": 5.19, "oxygen_bond_angstrom": 2.415, "share_of_its_oxygens_on_Si": 0.37, "share_of_its_oxygens_on_Hf": 0.67}}, "Si_O_Si_bridges": 44, "oxygens_on_one_Si": 9, "O_O_bonds": 0}, "structure_from_the_learned_potentials": {"cell_angstrom": [10.5, 10.5, 29.0], "elements": "O Si O O O Si Si Si Si O O Si O O Si O O Si O O O Si O O O O O Si Si Si O O O O O Si O Si O Si O O O Si Si O O O Si Si O O Si O Si O O O O O O Si O O Si O O O O O O Si Hf O O Hf O Hf O Hf O O Hf O Hf O O O O O Hf Hf Hf O O Hf O O O Hf O Hf O Hf O O O O Hf Hf Hf Hf O Hf O O O Hf O O O O O Hf O Hf O O O O Hf O O O O Hf O O O O O Hf O O La O La O La O La O Ga O O O La La O O Ga O O O", "tags": "00010110100001111010110111100011010001011100000110011110100001100101011122221121112222111111222122112222111122111222211221212211111221112122221111111111111111111111", "positions_angstrom": [[9.705, 2.914, 5.145], [5.353, 4.503, 6.556], [2.316, 9.972, 5.67], [8.618, 3.934, 11.846], [0.91, 6.389, 7.486], [0.325, 5.793, 16.559], [6.029, 0.462, 11.484], [0.956, 6.766, 5.886], [2.309, 8.52, 10.766], [6.154, 0.969, 7.751], [7.594, 1.298, 5.583], [10.492, 2.656, 8.295], [0.578, 3.699, 7.2], [7.79, 8.228, 10.31], [7.201, 3.051, 11.791], [1.618, 7.427, 9.773], [2.364, 9.955, 9.929], [9.18, 1.547, 5.922], [5.664, 10.396, 9.995], [6.654, 5.392, 6.176], [4.749, 4.203, 10.607], [4.113, 2.677, 10.763], [1.204, 1.643, 8.673], [7.306, 1.427, 11.906], [1.275, 6.176, 17.822], [6.284, 3.791, 12.904], [9.168, 5.963, 10.122], [7.882, 5.614, 7.182], [3.874, 9.891, 6.206], [2.011, 6.292, 8.671], [1.176, 8.776, 11.933], [6.517, 5.998, 9.996], [5.508, 2.968, 6.039], [3.716, 8.031, 11.341], [10.183, 0.298, 5.572], [0.75, 9.684, 6.135], [4.953, 0.424, 5.504], [7.889, 6.84, 9.506], [9.308, 1.839, 7.52], [2.069, 4.662, 11.279], [10.358, 10.355, 10.213], [6.845, 3.176, 10.213], [0.666, 5.363, 5.063], [6.073, 1.426, 6.186], [3.725, 6.947, 6.369], [9.153, 5.271, 6.337], [5.13, 4.514, 8.177], [2.15, 4.99, 9.663], [9.628, 4.507, 10.678], [10.303, 4.247, 5.879], [4.221, 5.457, 5.911], [9.959, 3.385, 9.613], [1.068, 0.052, 9.12], [7.481, 7.119, 12.698], [6.218, 4.444, 9.38], [3.804, 10.355, 7.77], [9.125, 9.23, 12.332], [2.442, 7.147, 5.433], [4.506, 8.368, 6.132], [0.769, 9.697, 7.768], [0.193, 8.203, 5.669], [7.728, 8.526, 11.942], [4.692, 5.892, 14.336], [7.91, 7.113, 7.832], [4.909, 0.551, 8.72], [6.45, 9.554, 12.226], [7.689, 4.542, 8.403], [4.151, 1.897, 9.337], [3.37, 6.848, 7.965], [2.622, 3.093, 11.418], [0.45, 4.697, 11.653], [0.003, 9.925, 11.802], [0.912, 6.595, 23.498], [0.904, 2.593, 21.93], [0.912, 5.118, 22.114], [4.41, 1.341, 23.511], [9.74, 6.959, 16.007], [9.887, 10.366, 18.614], [2.662, 5.444, 23.93], [0.779, 2.553, 19.767], [1.989, 1.1, 15.837], [6.144, 6.386, 20.117], [6.16, 4.004, 22.404], [6.162, 0.193, 23.937], [0.908, 1.338, 23.51], [7.908, 10.372, 22.116], [9.569, 1.295, 19.971], [4.209, 0.933, 17.564], [2.868, 9.075, 20.118], [8.938, 1.203, 17.22], [5.071, 7.101, 16.4], [2.745, 4.989, 18.799], [7.911, 6.594, 23.501], [4.407, 7.842, 21.923], [0.91, 10.373, 22.109], [6.09, 4.956, 18.608], [2.659, 2.635, 23.885], [7.905, 2.594, 21.925], [8.276, 9.02, 18.024], [8.0, 2.611, 19.778], [6.163, 7.884, 23.878], [7.91, 1.343, 23.509], [4.411, 10.369, 22.122], [2.66, 4.003, 22.409], [9.725, 3.769, 20.217], [6.116, 8.979, 20.261], [1.26, 0.861, 18.716], [7.694, 4.661, 15.127], [6.16, 9.256, 22.406], [9.659, 9.259, 22.395], [5.745, 3.92, 14.946], [8.618, 3.047, 16.264], [2.512, 6.474, 20.109], [4.411, 6.589, 23.506], [2.654, 7.887, 23.876], [9.653, 2.639, 23.887], [7.906, 7.844, 21.916], [0.744, 7.56, 19.765], [2.511, 3.62, 20.322], [9.661, 5.449, 23.928], [4.41, 5.118, 22.115], [9.545, 6.625, 19.726], [9.661, 7.89, 23.866], [4.449, 7.792, 19.797], [4.407, 2.59, 21.925], [2.659, 9.255, 22.401], [3.769, 3.287, 15.214], [1.659, 3.414, 17.948], [9.678, 9.111, 20.281], [4.313, 6.26, 18.289], [7.807, 7.656, 19.781], [9.662, 0.195, 23.926], [6.16, 5.443, 23.929], [6.715, 1.136, 19.164], [9.772, 3.056, 14.555], [3.083, 2.426, 16.844], [2.656, 0.192, 23.929], [5.628, 5.135, 16.557], [7.91, 5.122, 22.113], [0.912, 7.844, 21.912], [6.157, 2.635, 23.88], [9.658, 4.006, 22.41], [6.214, 3.625, 20.271], [3.244, 7.607, 15.619], [9.201, 5.459, 13.878], [0.649, 8.803, 18.139], [5.106, 6.372, 12.025], [0.382, 0.683, 12.705], [2.581, 9.612, 17.248], [1.214, 5.527, 15.127], [1.237, 2.232, 13.926], [6.67, 2.294, 15.762], [2.837, 6.144, 14.471], [7.281, 6.595, 17.994], [9.942, 4.49, 16.791], [6.694, 8.175, 15.805], [6.57, 0.131, 17.116], [4.614, 1.673, 19.836], [4.308, 3.625, 18.312], [7.658, 3.695, 18.098], [8.181, 7.6, 16.758], [4.734, 8.667, 17.786], [4.776, 1.536, 11.8], [2.728, 5.542, 12.488]]}, "structure_after_r2SCAN": {"cell_angstrom": [10.5, 10.5, 29.0], "elements": "O Si O O O Si Si Si Si O O Si O O Si O O Si O O O Si O O O O O Si Si Si O O O O O Si O Si O Si O O O Si Si O O O Si Si O O Si O Si O O O O O O Si O O Si O O O O O O Si Hf O O Hf O Hf O Hf O O Hf O Hf O O O O O Hf Hf Hf O O Hf O O O Hf O Hf O Hf O O O O Hf Hf Hf Hf O Hf O O O Hf O O O O O Hf O Hf O O O O Hf O O O O Hf O O O O O Hf O O La O La O La O La O Ga O O O La La O O Ga O O O", "tags": "00010110100001111010110111100011010001011100000110011110100001100101011122221121112222111111222122112222111122111222211221212211111221112122221111111111111111111111", "positions_angstrom": [[9.705, 2.914, 5.145], [5.353, 4.503, 6.556], [2.316, 9.972, 5.67], [8.594, 3.973, 11.759], [0.91, 6.389, 7.486], [0.332, 6.024, 16.291], [6.023, 0.486, 11.473], [0.956, 6.766, 5.886], [2.282, 8.548, 10.764], [6.154, 0.969, 7.751], [7.594, 1.298, 5.583], [10.492, 2.656, 8.295], [0.578, 3.699, 7.2], [7.771, 8.268, 10.279], [7.205, 3.063, 11.716], [1.639, 7.404, 9.792], [2.33, 9.972, 9.921], [9.18, 1.547, 5.922], [5.665, 10.4, 9.99], [6.654, 5.392, 6.176], [4.762, 4.218, 10.55], [4.129, 2.697, 10.732], [1.204, 1.643, 8.673], [7.309, 1.44, 11.885], [1.283, 6.4, 17.544], [6.231, 3.821, 12.744], [9.197, 6.009, 10.099], [7.882, 5.614, 7.182], [3.874, 9.891, 6.206], [2.011, 6.292, 8.671], [1.122, 8.775, 11.9], [6.548, 5.994, 9.968], [5.508, 2.968, 6.039], [3.705, 8.146, 11.343], [10.183, 0.298, 5.572], [0.75, 9.684, 6.135], [4.953, 0.424, 5.504], [7.901, 6.87, 9.497], [9.308, 1.839, 7.52], [2.075, 4.692, 11.207], [10.31, 10.348, 10.169], [6.829, 3.123, 10.14], [0.666, 5.363, 5.063], [6.073, 1.426, 6.186], [3.725, 6.947, 6.369], [9.153, 5.271, 6.337], [5.13, 4.514, 8.177], [2.141, 4.955, 9.586], [9.63, 4.535, 10.632], [10.303, 4.247, 5.879], [4.221, 5.457, 5.911], [9.953, 3.394, 9.593], [1.04, 0.06, 9.113], [7.482, 7.147, 12.62], [6.219, 4.436, 9.369], [3.804, 10.355, 7.77], [9.093, 9.285, 12.32], [2.442, 7.147, 5.433], [4.506, 8.368, 6.132], [0.769, 9.697, 7.768], [0.193, 8.203, 5.669], [7.713, 8.573, 11.912], [4.697, 6.03, 14.133], [7.91, 7.113, 7.832], [4.909, 0.551, 8.72], [6.427, 9.579, 12.221], [7.689, 4.542, 8.403], [4.146, 1.899, 9.318], [3.37, 6.848, 7.965], [2.64, 3.131, 11.381], [0.462, 4.708, 11.596], [-0.026, 9.944, 11.763], [0.948, 6.811, 23.173], [0.939, 2.809, 21.605], [0.947, 5.334, 21.789], [4.445, 1.557, 23.186], [9.78, 7.205, 15.722], [9.941, 10.589, 18.3], [2.697, 5.66, 23.605], [0.808, 2.781, 19.458], [2.042, 1.248, 15.588], [6.186, 6.597, 19.812], [6.195, 4.22, 22.079], [6.197, 0.409, 23.612], [0.944, 1.554, 23.185], [7.943, 10.587, 21.791], [9.608, 1.504, 19.66], [4.246, 1.108, 17.287], [2.948, 9.333, 19.772], [8.98, 1.386, 16.91], [5.133, 7.281, 16.118], [2.771, 5.212, 18.502], [7.946, 6.81, 23.176], [4.442, 8.058, 21.598], [0.945, 10.589, 21.784], [6.123, 5.146, 18.322], [2.694, 2.851, 23.56], [7.941, 2.81, 21.6], [8.321, 9.232, 17.714], [8.034, 2.808, 19.473], [6.198, 8.1, 23.553], [7.945, 1.558, 23.184], [4.446, 10.585, 21.796], [2.695, 4.218, 22.084], [9.752, 3.983, 19.89], [6.151, 9.206, 19.936], [1.309, 1.101, 18.402], [7.68, 4.768, 14.843], [6.195, 9.472, 22.081], [9.694, 9.475, 22.07], [5.727, 4.035, 14.746], [8.618, 3.22, 15.99], [2.548, 6.713, 19.792], [4.446, 6.805, 23.18], [2.689, 8.103, 23.55], [9.688, 2.854, 23.562], [7.941, 8.06, 21.591], [0.753, 7.769, 19.444], [2.537, 3.85, 20.008], [9.696, 5.665, 23.603], [4.445, 5.334, 21.79], [9.561, 6.833, 19.39], [9.696, 8.105, 23.54], [4.488, 8.008, 19.48], [4.442, 2.806, 21.6], [2.694, 9.471, 22.076], [3.735, 3.447, 14.978], [1.653, 3.66, 17.64], [9.719, 9.32, 19.956], [4.35, 6.455, 17.99], [7.836, 7.875, 19.46], [9.697, 0.41, 23.601], [6.196, 5.658, 23.604], [6.768, 1.335, 18.84], [9.815, 3.21, 14.329], [3.091, 2.607, 16.63], [2.691, 0.408, 23.604], [5.677, 5.309, 16.292], [7.945, 5.337, 21.788], [0.948, 8.059, 21.587], [6.192, 2.851, 23.554], [9.694, 4.222, 22.084], [6.249, 3.818, 19.958], [3.291, 7.8, 15.344], [9.258, 5.616, 13.716], [0.686, 9.018, 17.825], [5.124, 6.483, 11.898], [0.393, 0.712, 12.614], [2.632, 9.786, 16.934], [1.228, 5.746, 14.879], [1.278, 2.349, 13.724], [6.67, 2.422, 15.521], [2.85, 6.332, 14.25], [7.28, 6.824, 17.666], [9.904, 4.748, 16.458], [6.725, 8.379, 15.479], [6.588, 0.285, 16.791], [4.672, 1.799, 19.548], [4.318, 3.81, 18.009], [7.698, 3.901, 17.797], [8.209, 7.825, 16.446], [4.805, 8.858, 17.467], [4.765, 1.549, 11.777], [2.734, 5.639, 12.336]]}, "run_times": ["melt and quench of 2 cells with the learned potential PET-MAD, 64 runs (164 atoms): 2,234 to 7,259 s each on 4 vCPUs (AMD EPYC, Intel Xeon).", "r²SCAN relaxation, 128 runs (164 atoms): 120 to 1,363 s each on 16 vCPUs (AMD EPYC, Intel Xeon).", "HSE06 single point, 4 runs (164 atoms): 431 to 812 s each on 16 vCPUs (AMD EPYC, Intel Xeon)."]}